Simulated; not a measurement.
{"formula": "Na2CdInO4", "space_group": "P2/m", "property": "magnetocrystalline anisotropy and orbital moments", "method": {"name": "r²SCAN with spin–orbit coupling, by second variation with a local stand-in for r²SCAN's exchange–correlation kernel in the spins' response", "program": "dft", "known_error": "On 20 ferromagnetic metals in our tests, given their measured structures and orders, it had the measured easy direction for 15 and the anisotropy constant within a factor of two for 10, but another order can reverse its sign."}, "notes": ["These values belong to the calculated collinear order, which may well not be the real one, and another order would have others.", "The finest k-mesh has 3,520 points, with 66 empty bands and a smearing of 0.1 eV.", "An element's sites are numbered as they come in the structure.", "The remaining notes are on the crystal's structure and ground state.", "r²SCAN can give a metal moments that are too large, or that the real one lacks, and can choose the wrong order."], "caution": "The crystal's structure or ground state is in some doubt; see the notes after the results.", "values": {"anisotropy_constant_MJ_per_m3": null}, "structure": {"cell": {"a": 5.65, "b": 3.267, "c": 5.764, "beta": 108.85}, "sites": [["Na", "1a", 0, 0, 0], ["Na", "1e", 0.5, 0.5, 0], ["Cd", "1f", 0, 0.5, 0.5], ["In", "1g", 0.5, 0, 0.5], ["O", "2m", 0.2512, 0, 0.7214], ["O", "2n", 0.2688, 0.5, 0.2826]], "relaxed_in": "r²SCAN", "starting_structure": "a calculated one from the Alexandria database"}, "ground_state": {"method": "r²SCAN", "program": "dft", "energy_above_hull_meV_per_atom": 54, "magnetic_order": "ferromagnetic", "kind_of_order_is_decided_in_this_method": false}, "notes_on_the_results": {"notes": ["None of the figures below is given as a value, since it is an oxide or a halide that comes out as a metal, which is often false and then spoils the anisotropy.", "Spin–orbit coupling is added to the collinear state by second variation. In r²SCAN the spin moments within atomic spheres are Cd 0.11, O1 0.29, O2 0.17 μB. The net spin moment gives μ₀M = 0.12 T.", "The easiest direction comes out as [1 0 −0.21]. Spins along [0.51 0 1] cost 0.0045 meV per magnetic atom more, and along b, the hardest, 0.0056. The barrier between the first two is K = 0.0284 MJ/m³, to within about 0.0004 from the k-points and their smearing.", "Orbital moments within atomic spheres, in second variation, with the spins along [1 0 −0.21] and then along [0.51 0 1], and positive where parallel to the atom's spin: Cd 0.011 and 0.013; O1 −0.003 and −0.001 μB.", "The remaining notes are on the crystal's structure and ground state.", "The magnetic order is undecided, since the lowest states are too close to rank with confidence.", "The crystal's carriers and moments are those of holes in its anions' p bands. A functional without exact exchange spreads such holes too far, and so can a hybrid on the same symmetric structure. A real crystal would probably trap them, on single anions or in bonds between two, and not be a magnetic metal."]}, "run_times": {"this_property": ["r²SCAN single point with force-theorem magnetic anisotropy, 2 runs (8 atoms, 440 k-points, spin-polarised): 48 s and 2.6 min (3,520-point k-mesh for the non-self-consistent bands) on 16 vCPUs (Intel Xeon).", "pymatgen, Ewald sums of magnetic dipoles: 2 s on 4 vCPUs (AMD EPYC).", "Together these used 54 vCPU-minutes."]}}